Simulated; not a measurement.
{"formula": "C7H4N4O3Zn", "space_group": "P2_1/c", "property": "effective masses", "method": {"name": "r²SCAN+rVV10 without spin–orbit coupling or phonons, as the bare bands' conductivity masses, averaged over each edge's carriers at 300 K", "program": "The DFT code and BoltzTraP2 26.3.1"}, "notes": ["A carrier's mass is the harmonic mean over directions.", "The distance to the next band is the least at one k-point, among the states within 0.1 eV of the edge.", "A density-of-states mass gives the effective density of states at 300 K, and can lie under the conductivity mass where a band isn't parabolic.", "Coordinates of k are in the reciprocal axes of the conventional cell.", "The remaining notes are on the crystal's structure and ground state.", "The gap in r²SCAN+rVV10 is typically 20 to 30% too narrow, by our tests."], "caution": "Some of these results are doubtful; see the notes after them.", "structure": {"cell": {"a": 9.161, "b": 10.015, "c": 8.663, "beta": 110.17}, "sites": [["Zn", "4e", 0.1669, 0.1916, 0.3431], ["C", "4e", 0.0066, 0.058, 0.7353], ["C", "4e", 0.1159, 0.7076, 0.9395], ["C", "4e", 0.1845, 0.5838, 0.991], ["C", "4e", 0.2834, 0.6867, 0.6526], ["C", "4e", 0.3105, 0.5697, 0.1418], ["C", "4e", 0.3607, 0.1857, 0.1594], ["C", "4e", 0.486, 0.699, 0.3699], ["O", "4e", 0.2359, 0.1929, 0.0387], ["O", "4e", 0.3648, 0.1645, 0.304], ["O", "4e", 0.3784, 0.0327, 0.7067], ["N", "4e", 0.0063, 0.1894, 0.7036], ["N", "4e", 0.1052, 0.0104, 0.3778], ["N", "4e", 0.1653, 0.6746, 0.5166], ["N", "4e", 0.3531, 0.6958, 0.2183], ["H", "4e", 0.0873, 0.0119, 0.8444], ["H", "4e", 0.3344, 0.5983, 0.7231], ["H", "4e", 0.4775, 0.6182, 0.4509], ["H", "4e", 0.4866, 0.707, 0.9331]], "relaxed_in": "r²SCAN+rVV10", "starting_structure": "a measured one from the Crystallography Open Database"}, "values": {"electron_mass_mₑ": 3.8, "electron_masses_by_direction_mₑ": {"normal to the ab plane": 2.7, "along a": 4.2, "along b": 5.3}, "electron_density_of_states_mass_mₑ": 3.2, "effective_density_of_conduction_states_at_300_K_per_cm3": 1.4e+20, "conduction_bottom_at": "zone-boundary point k = (0.5, 0, 0)", "distance_to_the_next_conduction_band_eV": 0.0, "hole_mass_mₑ": 11, "hole_masses_by_direction_mₑ": {"at 13° from the normal to the bc plane": 7.2, "along b": 13, "at 13° from c": 17}, "hole_density_of_states_mass_mₑ": 7.1, "effective_density_of_valence_states_at_300_K_per_cm3": 4.8e+20, "valence_top_at": "zone-boundary point k = (0.5, 0, 0)", "distance_to_the_next_valence_band_eV": 0.0}, "ground_state": {"method": "r²SCAN+rVV10", "program": "dft", "energy_above_hull_meV_per_atom": 140, "magnetic_order": "none"}, "notes_on_the_results": {"on_the_method": {"known_error": "We have no test on bands as narrow as its electrons' and holes', whose masses depend strongly on the functional, and whose real carriers often hop as small polarons."}}, "run_times": {"this_property": ["r²SCAN+rVV10 single point with band energies, 5 runs (76 atoms, 16 k-points): from 19 s (bands at 26 k-points) to 2.1 min (bands at 320 k-points) on 16 vCPUs (AMD EPYC), summing to 5.8 min.", "BoltzTraP2, band interpolation and Boltzmann transport (76 atoms, 11 bands, 242 irreducible k-points): 3 s on 4 vCPUs (AMD EPYC).", "Together these used 93 vCPU-minutes."]}}